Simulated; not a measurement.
{"material": "amorphous SiO₂/largely crystalline HfO₂ with an oxide layer of 75% Zr and 25% Al", "family": "dipole layers between amorphous silica and largely crystalline hafnia", "design": {"dopant": "Zr", "codopant": "Al", "share": 25}, "added_cations_1e14_per_cm2": {"Al": 1.81, "Zr": 5.44}, "method": "Learned potentials made this structure. NEP89 quenched the two films, and PET-MAD relaxed them, and then, with every mass set to 25 u, melted the middle of the stack at 5000 K, held it at 3200 K for 4.5 ps, cooled it to 1400 K in 9 ps and then to 100 K, and relaxed it. r²SCAN at 500 eV (PAW, Γ point, dipole correction) then relaxed it for up to 12 steps, towards 0.12 eV/Å. Atoms tagged 0 stayed where the potentials put them, and those tagged 2 moved as one body. The undoped stacks' and crystalline oxides' values were calculated beforehand in the DFT code, with the same PAW files. A threshold shift is the vacuum step of a blank, which is the same stack with a layer of HfO₂, less this stack's.", "check_against_measurements": "This method missed its check: for six elements, differences between mean shifts were 0.32 V off, where 0.25 was allowed and predicting no change gives 0.44. That supports a large change's direction, and not its size. The other quantities are unchecked. Measured with Al alone, in other stacks: +40 mV for each 10¹⁴/cm² (Suarez-Segovia et al., IEEE Electron Device Letters), and +0.12 V for 0.56 nm of its oxide (Zheng et al., IEEE Transactions on Electron Devices, 2022). No measured shift was compared for Zr.", "limits": "There is no silicon channel, gate metal or fixed charge, and the layer was put at the interface by hand. The potentials have no explicit long-range electrostatics. PET-MAD's energies favour large dipoles more than r²SCAN's do, so it probably exaggerates differences between layers. The slab's free faces can set its gap. The melt's height is fixed by an assumed volume for each oxide, which the added thickness mostly repeats.", "note": "This is one small glass. Its step scatters from glass to glass by 0.6 to 1.2 V, depending on the layer, so only the mean of many is a prediction. A state's shares are as the DFT code divides it among the atoms, and another division would give other shares.", "zero_of_the_shifts": "The blank only adds HfO₂ to HfO₂, which should shift nothing, yet its vacuum step lies 0.26 ± 0.05 V from that of the stack with no layer, for an unknown cause. So the zero of these shifts is unsure by about that much, and those from the blank were mostly more negative than the measured ones. This layer's mean shift is negative from the blank and positive from the stack with no layer, so the calculation doesn't show which way it moves a threshold.", "threshold_shift_of_all_cells_V": {"mean": -0.049, "standard_error": 0.066, "cells": 128, "mean_from_the_stack_with_no_layer": 0.216}, "r2SCAN": {"vacuum_step_hafnia_less_silica_eV": -1.768, "slab_gap_eV": 4.188, "highest_filled_state_shares": {"O": 0.94, "Si": 0.0, "Hf": 0.04, "Zr": 0.01, "Al": 0.0}, "lowest_empty_state_shares": {"O": 0.4, "Si": 0.0, "Hf": 0.59, "Zr": 0.01, "Al": 0.0}, "threshold_shift_V": 0.77, "largest_force_left_eV_per_angstrom": 0.104, "dopants": {"Al": {"effective_coordination_number": 3.94, "oxygen_bond_angstrom": 1.763, "share_of_its_oxygens_on_Si": 0.38, "share_of_its_oxygens_on_Hf": 0.5}, "Zr": {"effective_coordination_number": 4.68, "oxygen_bond_angstrom": 2.046, "share_of_its_oxygens_on_Si": 0.39, "share_of_its_oxygens_on_Hf": 0.48}}, "Si_O_Si_bridges": 41, "oxygens_on_one_Si": 14, "O_O_bonds": 0}, "structure_from_the_learned_potentials": {"cell_angstrom": [10.5, 10.5, 29.0], "elements": "O O Si Si Si Si O Si O O O Si O O O O O O O O Si Si Si Si O O O O O O O Si O O O O O O Si O Si O O O Si Si Si Si O O Si Si Si O O O Si O O O O O O Si Si Si O O O O O O Hf O O O Hf O Hf O O Hf Hf O Hf O O O O Hf O Hf Hf O O O O O O O O O O O O O O O O Hf O O Hf Hf O Hf O O O O Hf Hf Hf O Hf Hf Hf Hf O O O O O O Hf O O O O Hf Hf O O Hf O Zr O O O Zr Al Al O Zr O O O Zr O O O O O Zr O O Zr", "tags": "01000011111001110101001001000010001001101101101111101111101100010011000011211122222122212221112211222121211111121222211212121221121122211211212111111111111111111111111", "positions_angstrom": [[1.488, 1.186, 6.89], [4.4, 9.886, 10.484], [5.208, 3.607, 6.234], [2.001, 6.512, 8.455], [0.108, 1.765, 7.584], [2.524, 10.424, 6.664], [1.398, 2.237, 11.502], [8.771, 10.411, 12.196], [3.273, 1.512, 9.576], [3.011, 8.191, 12.019], [4.827, 3.696, 12.377], [10.142, 4.735, 7.884], [2.964, 9.984, 8.183], [8.597, 7.11, 9.343], [6.559, 7.984, 10.452], [7.618, 10.5, 13.364], [0.076, 7.246, 5.09], [7.012, 7.863, 13.12], [6.92, 10.474, 6.103], [7.16, 4.854, 14.451], [5.449, 0.636, 6.436], [6.545, 5.991, 6.376], [2.903, 9.929, 14.548], [3.738, 6.014, 6.099], [5.057, 3.62, 7.85], [4.213, 9.015, 15.018], [7.717, 6.801, 5.62], [5.443, 2.107, 5.757], [2.614, 6.814, 5.266], [1.752, 9.341, 5.732], [2.094, 7.13, 9.915], [5.653, 4.68, 8.914], [9.348, 0.839, 7.075], [1.266, 7.563, 7.459], [8.05, 6.05, 11.529], [9.539, 5.99, 7.064], [3.376, 6.123, 7.684], [5.404, 6.191, 12.025], [0.076, 2.359, 12.479], [9.103, 8.836, 6.205], [6.751, 7.04, 11.797], [0.507, 1.588, 9.158], [10.342, 3.314, 7.104], [9.951, 9.468, 12.777], [4.424, 5.002, 11.527], [9.23, 7.217, 6.02], [3.154, 9.744, 11.592], [2.552, 4.982, 15.34], [6.898, 4.528, 9.944], [9.251, 4.586, 9.234], [1.756, 1.327, 10.212], [4.172, 0.146, 9.062], [2.186, 6.906, 11.511], [9.393, 1.376, 11.919], [10.088, 3.882, 12.4], [0.779, 6.793, 12.337], [8.203, 5.583, 9.961], [7.96, 9.428, 8.3], [1.826, 10.294, 10.828], [8.43, 9.676, 10.777], [6.523, 4.466, 5.808], [3.907, 4.44, 5.671], [3.986, 0.092, 5.917], [7.906, 8.576, 9.696], [1.427, 7.761, 5.842], [8.323, 10.082, 6.873], [4.41, 4.918, 9.907], [2.924, 5.519, 11.838], [5.176, 6.732, 5.909], [1.083, 5.178, 8.495], [6.45, 5.825, 8.026], [5.37, 0.556, 8.056], [7.619, 1.899, 19.86], [10.328, 8.107, 18.62], [7.58, 4.26, 22.087], [7.428, 3.162, 17.994], [5.915, 9.624, 18.45], [9.231, 5.944, 20.176], [7.58, 8.041, 23.466], [0.585, 6.794, 21.885], [4.08, 4.266, 22.097], [5.831, 5.376, 22.37], [4.078, 8.044, 23.472], [9.313, 2.855, 16.202], [5.83, 0.132, 22.379], [0.58, 4.265, 22.096], [9.33, 1.495, 23.859], [5.895, 2.933, 20.126], [2.329, 1.5, 23.866], [4.08, 2.796, 23.49], [5.83, 1.497, 23.856], [0.623, 6.713, 19.715], [7.426, 6.914, 19.662], [9.398, 2.907, 19.757], [2.33, 9.192, 23.903], [2.33, 3.944, 23.91], [3.981, 0.08, 18.471], [2.345, 0.38, 20.346], [9.326, 3.94, 23.908], [0.583, 9.519, 22.086], [4.072, 1.546, 21.903], [4.056, 5.537, 18.168], [2.328, 6.749, 23.85], [2.375, 8.139, 19.505], [7.578, 1.542, 21.901], [7.613, 0.645, 18.302], [0.71, 2.636, 17.93], [5.756, 5.592, 20.265], [6.535, 10.171, 16.378], [5.754, 4.329, 18.627], [0.672, 5.166, 18.443], [4.068, 6.795, 21.886], [9.426, 9.798, 18.27], [0.582, 8.042, 23.471], [5.832, 9.188, 23.898], [2.33, 0.138, 22.384], [7.58, 9.515, 22.08], [0.939, 0.078, 18.323], [6.896, 5.886, 18.064], [4.078, 9.519, 22.087], [9.528, 3.971, 17.884], [0.58, 2.795, 23.491], [4.144, 1.677, 19.788], [9.331, 6.745, 23.838], [0.646, 1.641, 19.754], [9.33, 5.376, 22.37], [2.33, 5.382, 22.375], [4.065, 6.986, 19.672], [7.758, 8.587, 18.546], [5.833, 3.942, 23.909], [1.679, 4.741, 14.055], [4.514, 8.133, 17.816], [5.828, 6.748, 23.837], [0.582, 1.547, 21.904], [7.58, 2.793, 23.487], [2.44, 5.628, 20.21], [9.419, 0.313, 20.128], [9.329, 9.185, 23.896], [9.564, 0.342, 16.47], [6.894, 9.13, 14.676], [9.332, 0.132, 22.38], [5.733, 8.162, 19.967], [7.578, 6.788, 21.883], [2.442, 4.148, 18.388], [9.733, 6.185, 14.216], [8.096, 6.287, 15.465], [2.221, 3.771, 16.366], [4.229, 5.034, 15.117], [8.721, 8.368, 15.212], [0.687, 1.637, 15.954], [2.426, 9.802, 18.936], [0.283, 5.226, 13.176], [2.403, 0.608, 15.55], [5.6, 3.812, 14.224], [9.144, 5.607, 16.908], [6.263, 7.32, 15.634], [0.408, 1.916, 14.033], [4.292, 7.27, 16.067], [2.342, 2.834, 19.933], [5.893, 0.394, 20.175], [1.647, 8.886, 14.556], [6.222, 2.274, 15.289], [3.327, 10.481, 13.043], [7.678, 1.593, 16.428], [2.42, 6.47, 15.993], [4.235, 2.974, 18.21], [10.447, 8.117, 13.999]]}, "structure_after_r2SCAN": {"cell_angstrom": [10.5, 10.5, 29.0], "elements": "O O Si Si Si Si O Si O O O Si O O O O O O O O Si Si Si Si O O O O O O O Si O O O O O O Si O Si O O O Si Si Si Si O O Si Si Si O O O Si O O O O O O Si Si Si O O O O O O Hf O O O Hf O Hf O O Hf Hf O Hf O O O O Hf O Hf Hf O O O O O O O O O O O O O O O O Hf O O Hf Hf O Hf O O O O Hf Hf Hf O Hf Hf Hf Hf O O O O O O Hf O O O O Hf Hf O O Hf O Zr O O O Zr Al Al O Zr O O O Zr O O O O O Zr O O Zr", "tags": "01000011111001110101001001000010001001101101101111101111101100010011000011211122222122212221112211222121211111121222211212121221121122211211212111111111111111111111111", "positions_angstrom": [[1.488, 1.186, 6.89], [4.444, 9.886, 10.462], [5.208, 3.607, 6.234], [2.001, 6.512, 8.455], [0.108, 1.765, 7.584], [2.524, 10.424, 6.664], [1.513, 2.362, 11.412], [8.958, 10.431, 12.169], [3.314, 1.529, 9.539], [3.067, 8.21, 11.986], [4.984, 3.738, 12.37], [10.142, 4.735, 7.884], [2.964, 9.984, 8.183], [8.63, 7.112, 9.335], [6.609, 8.031, 10.438], [7.833, 10.553, 13.356], [0.076, 7.246, 5.09], [7.067, 7.957, 13.071], [6.92, 10.474, 6.103], [7.398, 5.018, 14.548], [5.449, 0.636, 6.436], [6.545, 5.991, 6.376], [3.16, 9.894, 14.512], [3.738, 6.014, 6.099], [5.057, 3.62, 7.85], [4.503, 9.025, 14.956], [7.717, 6.801, 5.62], [5.443, 2.107, 5.757], [2.614, 6.814, 5.266], [1.752, 9.341, 5.732], [2.124, 7.127, 9.911], [5.653, 4.68, 8.914], [9.348, 0.839, 7.075], [1.266, 7.563, 7.459], [8.072, 6.064, 11.516], [9.539, 5.99, 7.064], [3.376, 6.123, 7.684], [5.464, 6.24, 12.028], [0.237, 2.406, 12.44], [9.103, 8.836, 6.205], [6.804, 7.092, 11.781], [0.528, 1.579, 9.153], [10.342, 3.314, 7.104], [10.159, 9.518, 12.76], [4.502, 5.033, 11.542], [9.23, 7.217, 6.02], [3.221, 9.761, 11.572], [2.822, 5.058, 15.248], [6.91, 4.529, 9.935], [9.26, 4.583, 9.238], [1.806, 1.365, 10.177], [4.172, 0.146, 9.062], [2.254, 6.914, 11.5], [9.564, 1.406, 11.884], [10.184, 3.91, 12.465], [0.851, 6.82, 12.32], [8.212, 5.589, 9.948], [7.96, 9.428, 8.3], [1.884, 10.356, 10.857], [8.565, 9.659, 10.78], [6.523, 4.466, 5.808], [3.907, 4.44, 5.671], [3.986, 0.092, 5.917], [7.969, 8.592, 9.694], [1.427, 7.761, 5.842], [8.323, 10.082, 6.873], [4.434, 4.935, 9.924], [3.004, 5.544, 11.867], [5.176, 6.732, 5.909], [1.083, 5.178, 8.495], [6.45, 5.825, 8.026], [5.37, 0.556, 8.056], [8.114, 2.023, 19.714], [10.802, 8.2, 18.485], [8.102, 4.403, 21.939], [7.915, 3.285, 17.876], [6.377, 9.752, 18.326], [9.734, 6.07, 20.045], [8.102, 8.184, 23.318], [1.107, 6.937, 21.736], [4.602, 4.408, 21.948], [6.352, 5.519, 22.222], [4.6, 8.187, 23.323], [9.738, 2.938, 16.081], [6.352, 0.275, 22.23], [1.102, 4.408, 21.948], [9.852, 1.638, 23.71], [6.39, 3.073, 19.988], [2.851, 1.643, 23.718], [4.602, 2.939, 23.342], [6.352, 1.64, 23.708], [1.128, 6.824, 19.567], [7.943, 7.041, 19.507], [9.892, 3.022, 19.649], [2.852, 9.335, 23.754], [2.852, 4.087, 23.761], [4.472, 0.243, 18.349], [2.855, 0.511, 20.2], [9.848, 4.083, 23.76], [1.105, 9.662, 21.938], [4.594, 1.69, 21.755], [4.576, 5.699, 17.972], [2.85, 6.892, 23.701], [2.843, 8.272, 19.424], [8.1, 1.685, 21.753], [8.117, 0.76, 18.159], [1.157, 2.717, 17.795], [6.297, 5.723, 20.089], [6.862, 10.315, 16.315], [6.264, 4.448, 18.472], [1.17, 5.223, 18.378], [4.59, 6.938, 21.737], [9.911, 9.905, 18.136], [1.104, 8.185, 23.322], [6.354, 9.331, 23.75], [2.852, 0.281, 22.235], [8.102, 9.658, 21.931], [1.418, 0.169, 18.205], [7.427, 6.018, 17.855], [4.6, 9.662, 21.938], [10.009, 4.065, 17.759], [1.102, 2.938, 23.342], [4.641, 1.825, 19.647], [9.853, 6.888, 23.69], [1.141, 1.755, 19.61], [9.852, 5.519, 22.222], [2.852, 5.525, 22.226], [4.556, 7.124, 19.543], [8.238, 8.703, 18.392], [6.355, 4.085, 23.76], [1.784, 4.867, 14.09], [4.867, 8.312, 17.762], [6.35, 6.891, 23.688], [1.104, 1.69, 21.755], [8.102, 2.936, 23.338], [2.982, 5.751, 20.057], [9.911, 0.43, 19.995], [9.851, 9.328, 23.748], [10.001, 0.397, 16.327], [7.041, 9.188, 14.63], [9.853, 0.275, 22.231], [6.249, 8.27, 19.828], [8.1, 6.931, 21.734], [2.942, 4.265, 18.212], [9.845, 6.281, 14.208], [8.348, 6.399, 15.629], [2.681, 3.767, 16.224], [4.473, 5.184, 14.929], [8.896, 8.443, 15.182], [1.085, 1.705, 15.846], [2.929, 9.92, 18.794], [0.366, 5.283, 13.202], [2.748, 0.604, 15.51], [5.904, 3.928, 14.158], [9.713, 5.715, 16.83], [6.505, 7.409, 15.666], [0.71, 1.912, 13.932], [4.566, 7.285, 16.09], [2.839, 2.962, 19.757], [6.402, 0.53, 20.034], [1.893, 8.863, 14.57], [6.605, 2.43, 15.24], [3.502, 10.471, 13.008], [8.109, 1.685, 16.282], [2.7, 6.462, 16.071], [4.752, 3.126, 18.068], [10.632, 8.173, 13.999]]}, "run_times": ["melt and quench of 2 cells with the learned potential PET-MAD, 64 runs (167 atoms): 2,811 to 7,148 s each on 4 vCPUs (AMD EPYC, Intel Xeon).", "r²SCAN relaxation, 128 runs (167 atoms): 130 to 963 s each on 16 vCPUs (AMD EPYC, Intel Xeon).", "HSE06 single point, 4 runs (167 atoms): 444 to 1,041 s each on 16 vCPUs (AMD EPYC, Intel Xeon)."]}